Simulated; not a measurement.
{"formula": "LiAlSi", "space_group": "F-43m", "property": "refractive index and optical absorption", "method": {"name": "r²SCAN by independent particles, moved to HSE06's gap, without excitons, local fields, phonons or spin–orbit coupling", "program": "dft", "known_error": "In our tests on 54 crystals with direct gaps over 1.2 eV, it missed the refractive index measured below the gap by 3% on average, while Abbe numbers were about a quarter too high, and absorption near the edge was often only half the measured."}, "caution": "Some of these results are doubtful; see the notes after them.", "structure": {"cell": {"a": 5.918}, "sites": [["Li", "4a", 0, 0, 0], ["Al", "4b", 0.5, 0.5, 0.5], ["Si", "4c", 0.25, 0.25, 0.25]], "relaxed_in": "r²SCAN", "starting_structure": "a measured one from the Crystallography Open Database"}, "values": {"refractive_index_at_long_wavelengths": 3.56, "electronic_permittivity": 12.7, "refractive_index_at_589_nm": 4.34, "abbe_number": null, "onset_of_direct_absorption_at_1_per_μm_eV": 2.29, "onset_above_band_gap_eV": 1.81, "onset_of_direct_absorption_at_10_per_μm_eV": 2.51, "direct_absorption_at_589_nm_per_μm": 0, "efficiency_of_an_ideal_solar_cell_0.5_μm_thick_by_direct_absorption_percent": 1.5}, "ground_state": {"method": "r²SCAN", "program": "dft", "energy_above_hull_meV_per_atom": 0, "magnetic_order": "none"}, "notes_on_the_results": {"notes": ["Every transition is moved up by 0.33 eV, which makes the least direct gap 2.29 eV, as in HSE06. The band gap in HSE06 is 0.48 eV, and without phonons nothing is absorbed between the two.", "The transition across r²SCAN's least direct gap, at Γ, is allowed: its Kane energy 2|p|²/m is 8.21 eV, as a mean over polarisations. Several states lie at each end, and the Kane energy is summed over those at one end.", "Up to 9 eV, the mean ε₂, smoothed, has a peak of 55 at 3.8 eV.", "The index rises by 0.8507 from 656 to 486 nm, for an Abbe number of 3.9, which doesn't count, since the crystal absorbs at or near those wavelengths.", "Sunlight (AM1.5G) offers 66.8 mA/cm² above the band gap of 0.48 eV, of which a film 500 nm thick on a mirror, with no reflection at its front, absorbs 9.1 by direct transitions. With only the radiative loss of a perfect absorber with that gap, a film's efficiency would be 1.5%. With so indirect a gap a real film also absorbs with a phonon's help, as silicon does, and could be far more efficient.", "The onsets share the error of HSE06's gap. In our tests on 27 semiconductors to which it gave under 1 eV, HSE06 missed the measured gap by 0.2 eV on average.", "The remaining notes are on the crystal's structure and ground state.", "In r²SCAN, a gap as narrow as this crystal's is often half the real one, or less."]}, "run_times": {"this_property": ["HSE06 single point with band energies (3 atoms, 7×7×7 k-mesh, bands at 2 k-points): 4 s on 16 vCPUs (AMD EPYC).", "r²SCAN single point with independent-particle optics, 2 runs (3 atoms, 9×9×9 k-mesh): 3 s (1 k-point for the optics, 6 empty bands) and 9 s (12 empty bands) on 4 vCPUs.", "Together these used 1.9 vCPU-minutes."]}}